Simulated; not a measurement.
{"formula": "ZnMnIn2Br6", "space_group": "P1", "property": "effective masses", "method": {"name": "r²SCAN+U+rVV10 without spin–orbit coupling or phonons, as the bare bands' conductivity masses, averaged over each edge's carriers at 300 K", "program": "The DFT code and BoltzTraP2 26.3.1"}, "notes": ["A carrier's mass is the harmonic mean over directions.", "The distance to the next band is the least at one k-point, among the states within 0.1 eV of the edge.", "Spin–orbit coupling on its heavy atoms can change the masses markedly.", "The moments are held in their order, which a real crystal may have lost at 300 K. Another order, even of nearly the same energy, can halve or double a heavy mass.", "These masses can depend strongly on the U, and with the same U two codes differed by a quarter in one of our tests. Real carriers in such a crystal may hop as small polarons, which are left out.", "The remaining notes are on the crystal's structure and ground state.", "In our tests on five chlorides and bromides, the gap in r²SCAN with a U was up to 1.5 eV too narrow.", "r²SCAN+U+rVV10 can choose the wrong magnetic order, or give one to a crystal that really has none."], "caution": "Some of these results are doubtful; see the notes after them.", "values": {"electron_mass_mₑ": 1.2, "electron_masses_by_direction_mₑ": {"at 4° from [01−1]": 0.77, "at 11° from the normal to the bc plane": 1.5, "at 11° from [011]": 2.1}, "electron_density_of_states_mass_mₑ": 2.3, "effective_density_of_conduction_states_at_300_K_per_cm3": 8.5e+19, "distance_to_the_next_conduction_band_of_its_spin_eV": 0.05, "hole_mass_mₑ": 5.2, "hole_masses_by_direction_mₑ": {"at 3° from [01−1]": 3.0, "at 5° from [1−1−1]": 7.2, "at 5° from a": 9.6}, "hole_density_of_states_mass_mₑ": 7.6, "effective_density_of_valence_states_at_300_K_per_cm3": 5.3e+20, "distance_to_the_next_valence_band_of_its_spin_eV": 0.01}, "structure": {"cell": {"a": 6.792, "b": 7.786, "c": 7.793, "alpha": 59.75, "beta": 71.36, "gamma": 70.31}, "sites": [["Zn", "1a", 0, 0, 0], ["Mn", "1a", 0.5059, 0.6986, 0.2939], ["In", "1a", 0.3847, 0.3251, 0.1275], ["In", "1a", 0.8899, 0.8287, 0.6341], ["Br", "1a", 0.3536, 0.3951, 0.4799], ["Br", "1a", 0.3721, 0.9002, 0.49], ["Br", "1a", 0.3878, 0.9064, 0.9522], ["Br", "1a", 0.8504, 0.1855, 0.7059], ["Br", "1a", 0.8749, 0.1803, 0.2016], ["Br", "1a", 0.9068, 0.6636, 0.1851]], "relaxed_in": "r²SCAN+U+rVV10 (U = 1.7 eV on Mn)", "starting_structure": "a calculated one from the Alexandria database"}, "ground_state": {"method": "r²SCAN+U+rVV10", "program": "dft", "energy_above_hull_meV_per_atom": 61, "magnetic_order": "antiferromagnetic"}, "notes_on_the_results": {"notes": ["The magnetic cell is twice as large as the crystal's primitive cell. That folds the bands, so the next band can be the same one, brought from another wavevector.", "The remaining notes are on the crystal's structure and ground state.", "The crystal's relaxation moved far from the starting structure."], "on_the_method": {"known_error": "We have no test on magnets or on bands as narrow as its holes', whose masses depend strongly on the functional and the U, and whose real carriers often hop as small polarons."}}, "run_times": {"this_property": ["r²SCAN+U+rVV10 single point with band energies, 6 runs (20 atoms, 75 k-points, spin-polarised): from 37 s (bands at 1 k-point) to 6.3 min (bands at 320 k-points) on 16 vCPUs (Intel Xeon), summing to 22 min.", "BoltzTraP2, band interpolation and Boltzmann transport (20 atoms, 20 bands, 556 irreducible k-points): 16 s on 4 vCPUs (AMD EPYC).", "Together these used 5.9 vCPU-hours."]}}